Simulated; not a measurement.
{"formula": "RbNa2ScBr6", "space_group": "R3", "property": "band gap", "method": {"name": "HSE06, without phonons or spin–orbit coupling, but for the values that name the coupling", "program": "dft"}, "notes": ["HSE06's band edges were sought on its k-mesh, at points where the ground state's bands lie at or near their edges, and where its own levels pointed to a narrower gap. So a place that symmetry doesn't fix is usually taken from those bands, and is only rough.", "The change that spin–orbit coupling makes to the gap is from HSE06 made self-consistent with it.", "Coordinates of k are in the reciprocal axes of the conventional cell."], "structure": {"cell": {"a": 7.364, "c": 20.139}, "sites": [["Rb", "3a", 0, 0, 0], ["Na", "3a", 0, 0, 0.1946], ["Na", "3a", 0, 0, 0.7162], ["Sc", "3a", 0, 0, 0.5257], ["Br", "9b", 0.0299, 0.3643, 0.1193], ["Br", "9b", 0.0904, 0.7342, 0.2748]], "relaxed_in": "r²SCAN+rVV10", "starting_structure": "a calculated one from the Alexandria database"}, "values": {"band_gap_eV": 4.79, "gap_type": "indirect, but nearly direct", "valence_top_at": "near k = (0, 0.36, 0.5)", "conduction_bottom_at": "Γ", "least_direct_gap_eV": 4.8, "least_direct_gap_at": "Γ", "band_gap_with_spin_orbit_eV": 4.65, "gap_type_with_spin_orbit": "direct", "valence_top_with_spin_orbit_at": "Γ", "least_direct_gap_with_spin_orbit_eV": 4.65}, "ground_state": {"method": "r²SCAN+rVV10", "program": "dft", "energy_above_hull_meV_per_atom": 47, "band_gap_eV": 3.75, "magnetic_order": "none"}, "notes_on_the_results": {"on_the_method": {"known_error": "In our tests on ten ionic halides to which it gave 4 to 6 eV, HSE06 was 1.1 to 2.6 eV narrower than the measured band gap."}}, "run_times": {"this_property": ["HSE06 single point with band energies (10 atoms, 16 k-points, bands at 4 k-points): 16 s on 16 vCPUs (Intel Xeon).", "r²SCAN+SOC single point with band energies (10 atoms, 25 k-points, with a search for the band edges over many further k-points): 10 s on 16 vCPUs (Intel Xeon).", "HSE06+SOC single point with band energies (10 atoms, 16 k-points, bands at 3 k-points): 2.8 min on 16 vCPUs (Intel Xeon).", "r²SCAN single point, 2 runs (10 atoms): 10 s (3×3×3 k-mesh) and 17 s (5×5×5 k-mesh) on 4 vCPUs (Intel Xeon).", "r²SCAN single point with band energies, 4 runs (10 atoms, 3×3×3 k-mesh): from 12 s (bands at 15 k-points) to 25 s (bands at 51 k-points) on 4 vCPUs (Intel Xeon), summing to 70 s.", "Together these used 57 vCPU-minutes."]}}